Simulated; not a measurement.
{"formula": "AlN", "crystal": "AlN", "space_group": "P6_3mc", "property": "how much a point defect lowers the lattice thermal conductivity", "of": {"defect": "Na between the atoms", "charge": 1, "unpaired_electrons": 0, "masses_amu": {"Na": 23.0}, "1e20_per_cm3_as_percent_of_the_atoms": 0.1}, "series": ["Defects between the atoms in AlN, at a charge of +1, as scatterers of heat", "Na between the atoms in AlN, at each charge, as a scatterer of heat", "Na between the atoms in different crystals, at a charge of +1, as a scatterer of heat"], "method": {"programs": "VASP 6.6.1 for the forces, phono3py 4.13 for three-phonon scattering and the Boltzmann equation, FourPhonon 1.3 for four-phonon scattering, and our own scripts for the sum over the three lowest branches, isotope scattering (by Tamura's formula), relaxations, force constants and T-matrix", "steps": ["The defect's spin and starting structure were taken from a separate search of ours in VASP, among several structures.", "It was relaxed in r²SCAN in supercells of 72 and 192 sites, and from r²SCAN's structure in HSE06 and in PBEsol in 72, each at that method's own lattice constants, in a uniform background charge. Since one k-point can distort a defect in the small supercell, r²SCAN relaxed it there with 3 symmetric ones, and the force that one alone then leaves was taken out of the other two methods' relaxations. Its distances and stretching constants are given for the large supercell in r²SCAN, and for the small one in the other two.", "In each of those, force constants were calculated for the guest and its first neighbours, and for any far-moved or spin-bearing atoms and their neighbours, by moves of ±0.02 Å, with symmetry used for equivalent atoms. HSE06 and PBEsol take the change from the small supercell to the large one from r²SCAN. Further out, to about 9 Å, the change in the force constants comes from the defect's strain and the pure crystal's third-order constants.", "Each phonon's rate of scattering is the T-matrix's, which holds to all orders for one defect in an endless crystal (after Mingo and others, 2010). It's averaged over the defect's orientations, multiplied by the concentration, and added to the phonon's other rates. A rate that is given for a frequency is a weighted mean over the phonons within about 12% of it, each scaled to it as the fourth power (or within about 20% and as the square, for the pure crystal's). So near a sharp resonance it can be far from the rate at that very frequency. Mass and bonds interfere, so their separate parts don't add up to the whole. A resonance here is a frequency at which one scattering channel's phase shift rises through an odd multiple of π/2, where that channel scatters as strongly as it can. It may be sharp or very broad, and is counted only if the shift goes on by at least 0.1π before it falls back. The shifts are found with the crystal's spectrum smoothed over about 0.2% of its highest frequency, so a resonance that needs a sharper feature of that spectrum, such as a flat band's edge, isn't counted. In 200 tests on coarser grids of frequencies and wavevectors, 96% gave the same result within 3%. In the others the lowest resonance moved by up to 60%, or was found on only one grid.", "The pure crystal was relaxed in each method, at 0 K and with no thermal expansion. HSE06's was relaxed in r²SCAN with the hybrid's change in the forces and stress added, as found in a supercell of 72 atoms.", "Its harmonic force constants come from moving each atom by ±0.02 Å, in r²SCAN in a supercell of 192 atoms. HSE06's and PBEsol's are those, plus the method's own difference from r²SCAN in 72 atoms. Each supercell has one k-point, away from Γ, and a cutoff of 420 eV. The dipoles' long-range part has VASP's Born charges in PBEsol, and the electronic permittivity in r²SCAN from our DFT code. It's multiplied by 1.01 in HSE06 and 0.92 in PBEsol, as fitted to their distant force constants.", "Its third- and fourth-order constants were fitted to the forces in small, randomly shaken supercells, in r²SCAN and in PBEsol. HSE06 has no fit of its own. It takes r²SCAN's, with the third order multiplied by 0.99, the ratio of the two methods' cubic forces in one shaken supercell.", "The conductivity is the lattice's alone, with three-phonon, four-phonon and natural isotope scattering, and is a mean over directions unless one is named. Relaxation times were summed over a mesh of 10,625 wavevectors, except in the three lowest branches, which our own script summed over 6,000 distinct ones that crowd towards Γ. There the three- and four-phonon rates are interpolated, with the three-phonon ones near Γ calculated on meshes two and four times as fine. For longer waves than were calculated, both are taken to fall as the square of the frequency. What the full solution of the Boltzmann equation adds to the relaxation times' result was taken from a mesh of 2,025 wavevectors, and the tunnelling between branches was added."], "known_error": "This method missed our pass mark against measurements at 300 K. For 11 impurities that give few free carriers, r²SCAN's added thermal resistivity is typically off by a factor of 1.6, either way, where the mark was 1.5. The worst three are off by 2.5 to 3, and the conductivity itself typically by 22%. Of 21 pairs of their samples that differ clearly, 15 are in the right order. A twelfth impurity gave no result. No interstitial is in that check. It's much worse for dopants that give free carriers. For five in Si, 3C-SiC and GaN, the measured added resistivity is typically four times r²SCAN's, and can be far more, probably because the carriers' own scattering is left out. So these values aren't those of a crystal with that many free carriers. The change in the force constants is cut off beyond the nearest atoms, in every method alike. Against r²SCAN's own forces for a frozen sound wave, on ten dopants, that put the bonds' part of the scattering off by about 10% in the middle of the acoustic band, and by a typical factor of 1.5 (2.7 at worst) at the lowest frequencies tested, either way. Against published calculations of 12 defects, r²SCAN's added resistivity is within 40% for nine. For three shallow dopants it's about two to four times smaller than theirs, which we haven't explained."}, "results": {"r²SCAN": {"mean_conductivity_at_300_K_without_free_carriers_W_per_m_K": {"pure": 339, "1e17 per cm³": 339, "1e18 per cm³": 336, "1e19 per cm³": 311, "1e20 per cm³": 210, "1e21 per cm³": 87.1}, "defects_per_cm3_that_lower_it_by": {"a tenth": 1.3e+19, "half": 2e+20}, "with_1e20_defects_per_cm3": {"fall_at_300_K_percent": 38, "added_thermal_resistivity_at_300_K_m_K_per_kW": 1.8, "conductivity_at_300_K_with_part_of_the_scattering_W_per_m_K": {"the change of the bonds alone, as if the guest had no mass": 225}, "other_conductivities_W_per_m_K": {"across c, at 300 K": {"pure": 347, "with_defects": 217}, "along c, at 300 K": {"pure": 324, "with_defects": 195}, "at 200 K": {"pure": 724, "with_defects": 352}, "at 400 K": {"pure": 219, "with_defects": 152}, "at 600 K": {"pure": 129, "with_defects": 100}, "with boundaries that limit free paths to 20 nm, at 300 K": {"pure": 36.8, "with_defects": 28.3}, "with boundaries that limit free paths to 100 nm, at 300 K": {"pure": 103, "with_defects": 63.5}, "with boundaries that limit free paths to 1000 nm, at 300 K": {"pure": 227, "with_defects": 128}}, "below_which_half_of_the_heat_is_carried_by_relaxation_times_at_300_K": {"frequency_THz": {"pure": 5.4}, "free_path_nm": {"pure": 280}}, "mean_scattering_rates_of_phonons_at_300_K_per_ns": {"2 THz": {"by_the_defects": 0.23, "by_their_bonds_alone": 0.14, "in_the_pure_crystal": 3.2}, "3 THz": {"by_the_defects": 1.2, "by_their_bonds_alone": 0.72, "in_the_pure_crystal": 7.0}, "4 THz": {"by_the_defects": 4.0, "by_their_bonds_alone": 2.3, "in_the_pure_crystal": 13}, "6 THz": {"by_the_defects": 28, "by_their_bonds_alone": 19, "in_the_pure_crystal": 32}, "8 THz": {"by_the_defects": 100, "by_their_bonds_alone": 93, "in_the_pure_crystal": 63}, "12 THz": {"by_the_defects": 160, "by_their_bonds_alone": 130, "in_the_pure_crystal": 150}}}, "lowest_resonance": {"frequency_THz": 7.2}, "the_guest's_neighbours": [{"to": "3 N", "distance_Å": 2.1, "stretching_constant_eV_per_Å2": 6.6}, {"to": "3 Al", "distance_Å": 2.2, "stretching_constant_eV_per_Å2": 7.8}, {"to": "3 N", "distance_Å": 2.29, "stretching_constant_eV_per_Å2": 2.1}], "principal_stiffnesses_against_moving_that_atom_alone_eV_per_Å2": {"Na": [14.3, 20.0, 20.0]}}, "HSE06": {"mean_conductivity_at_300_K_without_free_carriers_W_per_m_K": {"pure": 334, "1e17 per cm³": 334, "1e18 per cm³": 331, "1e19 per cm³": 307, "1e20 per cm³": 207, "1e21 per cm³": 85.7}, "defects_per_cm3_that_lower_it_by": {"a tenth": 1.3e+19, "half": 2e+20}, "with_1e20_defects_per_cm3": {"fall_at_300_K_percent": 38, "added_thermal_resistivity_at_300_K_m_K_per_kW": 1.8, "conductivity_at_300_K_with_part_of_the_scattering_W_per_m_K": {"the change of the bonds alone, as if the guest had no mass": 221}, "other_conductivities_W_per_m_K": {"across c, at 300 K": {"pure": 342, "with_defects": 214}, "along c, at 300 K": {"pure": 320, "with_defects": 193}, "at 200 K": {"pure": 712, "with_defects": 345}, "at 400 K": {"pure": 216, "with_defects": 150}, "at 600 K": {"pure": 127, "with_defects": 99.0}, "with boundaries that limit free paths to 20 nm, at 300 K": {"pure": 36.8, "with_defects": 28.2}, "with boundaries that limit free paths to 100 nm, at 300 K": {"pure": 102, "with_defects": 62.9}, "with boundaries that limit free paths to 1000 nm, at 300 K": {"pure": 224, "with_defects": 127}}, "below_which_half_of_the_heat_is_carried_by_relaxation_times_at_300_K": {"frequency_THz": {"pure": 5.3}, "free_path_nm": {"pure": 280}}, "mean_scattering_rates_of_phonons_at_300_K_per_ns": {"2 THz": {"by_the_defects": 0.24, "by_their_bonds_alone": 0.15, "in_the_pure_crystal": 3.3}, "3 THz": {"by_the_defects": 1.3, "by_their_bonds_alone": 0.76, "in_the_pure_crystal": 7.1}, "4 THz": {"by_the_defects": 4.2, "by_their_bonds_alone": 2.4, "in_the_pure_crystal": 14}, "6 THz": {"by_the_defects": 31, "by_their_bonds_alone": 21, "in_the_pure_crystal": 32}, "8 THz": {"by_the_defects": 110, "by_their_bonds_alone": 94, "in_the_pure_crystal": 65}, "12 THz": {"by_the_defects": 160, "by_their_bonds_alone": 130, "in_the_pure_crystal": 150}}}, "lowest_resonance": {"frequency_THz": 7.1}, "the_guest's_neighbours": [{"to": "3 N", "distance_Å": 2.09, "stretching_constant_eV_per_Å2": 6.8}, {"to": "3 Al", "distance_Å": 2.19, "stretching_constant_eV_per_Å2": 8.0}, {"to": "3 N", "distance_Å": 2.3, "stretching_constant_eV_per_Å2": 1.9}, {"to": "3 Al", "distance_Å": 2.5, "stretching_constant_eV_per_Å2": 4.3}], "principal_stiffnesses_against_moving_that_atom_alone_eV_per_Å2": {"Na": [14.3, 20.0, 20.0]}}, "PBEsol": {"mean_conductivity_at_300_K_without_free_carriers_W_per_m_K": {"pure": 308, "1e17 per cm³": 308, "1e18 per cm³": 305, "1e19 per cm³": 282, "1e20 per cm³": 186, "1e21 per cm³": 75.0}, "defects_per_cm3_that_lower_it_by": {"a tenth": 1.2e+19, "half": 1.8e+20}, "with_1e20_defects_per_cm3": {"fall_at_300_K_percent": 40, "added_thermal_resistivity_at_300_K_m_K_per_kW": 2.1, "conductivity_at_300_K_with_part_of_the_scattering_W_per_m_K": {"the change of the bonds alone, as if the guest had no mass": 199}, "other_conductivities_W_per_m_K": {"across c, at 300 K": {"pure": 314, "with_defects": 192}, "along c, at 300 K": {"pure": 297, "with_defects": 175}, "at 200 K": {"pure": 644, "with_defects": 301}, "at 400 K": {"pure": 201, "with_defects": 137}, "at 600 K": {"pure": 118, "with_defects": 91.1}, "with boundaries that limit free paths to 20 nm, at 300 K": {"pure": 35.5, "with_defects": 27.1}, "with boundaries that limit free paths to 100 nm, at 300 K": {"pure": 97.6, "with_defects": 59.6}, "with boundaries that limit free paths to 1000 nm, at 300 K": {"pure": 211, "with_defects": 117}}, "below_which_half_of_the_heat_is_carried_by_relaxation_times_at_300_K": {"frequency_THz": {"pure": 5.2}, "free_path_nm": {"pure": 260}}, "mean_scattering_rates_of_phonons_at_300_K_per_ns": {"2 THz": {"by_the_defects": 0.3, "by_their_bonds_alone": 0.19, "in_the_pure_crystal": 3.7}, "3 THz": {"by_the_defects": 1.6, "by_their_bonds_alone": 0.98, "in_the_pure_crystal": 7.8}, "4 THz": {"by_the_defects": 5.3, "by_their_bonds_alone": 3.1, "in_the_pure_crystal": 15}, "6 THz": {"by_the_defects": 52, "by_their_bonds_alone": 41, "in_the_pure_crystal": 36}, "8 THz": {"by_the_defects": 120, "by_their_bonds_alone": 100, "in_the_pure_crystal": 70}, "12 THz": {"by_the_defects": 160, "by_their_bonds_alone": 130, "in_the_pure_crystal": 180}}}, "lowest_resonance": {"frequency_THz": 6.7}, "the_guest's_neighbours": [{"to": "3 N", "distance_Å": 2.09, "stretching_constant_eV_per_Å2": 6.4}, {"to": "3 Al", "distance_Å": 2.2, "stretching_constant_eV_per_Å2": 7.7}, {"to": "3 N", "distance_Å": 2.3, "stretching_constant_eV_per_Å2": 1.8}, {"to": "3 Al", "distance_Å": 2.51, "stretching_constant_eV_per_Å2": 4.2}], "principal_stiffnesses_against_moving_that_atom_alone_eV_per_Å2": {"Na": [13.7, 19.1, 19.1]}}}, "agreement": "At 300 K, 1e20 of these defects per cm³ lower the mean conductivity by 38% in r²SCAN, 38% in HSE06 and 40% in PBEsol. So the methods agree closely on the added resistivity, whose largest value is 1.17 times the smallest. The lowest resonance is at 7.2 THz in r²SCAN, 7.1 THz in HSE06 and 6.7 THz in PBEsol.", "structure": {"host": {"cell_in_Å": {"r²SCAN": {"a": 3.105, "c": 4.976}, "HSE06": {"a": 3.104, "c": 4.975}, "PBEsol": {"a": 3.113, "c": 4.982}}, "sites_in_r²SCAN": [["Al", "2b", 0.3333, 0.6667, 0.0017], ["N", "2b", 0.3333, 0.6667, 0.3833]], "starting_structure": "a measured one from the Crystallography Open Database"}, "the_guest's_place_in_r²SCAN_as_fractions_of_the_cell": [0.0, 0.0, 0.174], "nearby_atoms_in_r²SCAN_in_Å_from_the_guest_with_x_along_a_and_y_in_the_plane_of_a_and_b": [["Na", 0.0, 0.0, 0.0], ["N", 1.58, -0.91, 1.03], ["N", 0.0, 1.82, 1.03], ["N", -1.58, -0.91, 1.03], ["Al", 0.0, 1.97, -0.97], ["Al", 1.71, -0.99, -0.97], ["Al", -1.71, -0.99, -0.97], ["N", 1.54, 0.89, -1.44], ["N", 0.0, -1.78, -1.44], ["N", -1.54, 0.89, -1.44], ["Al", 1.61, 0.93, 1.69], ["Al", 0.0, -1.86, 1.69], ["Al", -1.61, 0.93, 1.69]]}, "notes": {"on all the methods": ["These values are for this defect alone, spread at random, with no clusters or precipitates. The higher concentrations may be far more than the crystal can dissolve.", "A charged defect comes with free carriers or with other defects that balance its charge, and their own scattering is left out, as is any heat that carriers conduct. For a shallow dopant, the free carriers can scatter more than the dopant does.", "The charge's pull on the ions is included only within the supercell. In 16 tests in r²SCAN, carrying it on to 11 Å by Coulomb's law typically raised the added resistivity by about 10% (from −4 to +21%), so it's probably a little low here, unless other charges screen that pull. The rates at the lowest frequencies typically rose by half, and at most nearly threefold, while some others fell. In 56 more tests it moved the lowest resonance by over 10% in about a tenth, and at most by a factor of two.", "Spin–orbit coupling is left out.", "In r²SCAN, the added resistivity at 1e20 per cm³ changes by 1.6% without the finest mesh of wavevectors, by relaxation times.", "The pure crystal's own force constants and scattering rates were calculated once beforehand, in 203 core-hours, which the runs below leave out.", "VASP prints its BRMIX warning once in a charged cell's first, rough run, since that starts from neutral atoms' density. That one is harmless."]}, "run_times": ["r²SCAN relaxation in VASP, 2 runs (73 to 193 atoms): 702 to 1,473 s each on 32 vCPUs (AMD EPYC, Intel Xeon).", "r²SCAN relaxation in VASP (73 atoms): 311 s on 16 vCPUs (Intel Xeon).", "r²SCAN force constants in VASP (73 atoms): 3,548 s on 16 vCPUs (AMD EPYC).", "the change in the force constants, and the supercell's stability, 4 runs: 2 s each on 4 vCPUs (AMD EPYC, Intel Xeon).", "r²SCAN force constants in VASP, 3 runs (193 atoms): 1,032 to 2,262 s each on 32 vCPUs (AMD EPYC, Intel Xeon).", "the T-matrix, and the Boltzmann equation in phono3py, 3 runs: 194 to 273 s each on 16 vCPUs (AMD EPYC, Intel Xeon).", "the scattering's phase shifts, for any resonances, 3 runs: 69 to 93 s each on 16 vCPUs (AMD EPYC).", "HSE06 relaxation in VASP (73 atoms): 291 s on 16 vCPUs (AMD EPYC).", "HSE06 force constants in VASP (73 atoms): 2,181 s on 16 vCPUs (AMD EPYC).", "PBEsol relaxation in VASP (73 atoms): 65 s on 16 vCPUs (AMD EPYC).", "PBEsol force constants in VASP (73 atoms): 600 s on 16 vCPUs (Intel Xeon)."]}